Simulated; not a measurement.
{"formula": "BaMgMnF7", "space_group": "P2_1/c", "property": "relaxed structure and formation energy", "method": {"name": "r²SCAN+U (U = 1.7 eV on Mn)", "program": "dft", "known_error": "On oxides and halides with a U in our tests, it missed measured formation enthalpies by 0.03 eV per atom and volumes by 1% on average. Its competing phases and elements may have used any of our builds. Put on one zero, their energies agreed within 0.13 meV per atom in nine of ten, but about one magnetic run in fifty ended in another state."}, "notes": ["A learned potential took the relaxation's first steps, and DFT finished it. No distortion of lower symmetry was looked for, except any that an order of spins or orbitals brings, so the crystal may be unstable against one.", "The hull is built from a list of measured and predicted phases of these elements, in the same method. Most of those were relaxed by a learned potential and then loosely by DFT, which in a few left the potential's cell as it was.", "The energies of the metals with a U, and of O₂, F₂ and Cl₂, each have a shift that is fitted to measured formation enthalpies.", "In our tests on fluorides of Cr and Co, the method favoured the metal's higher valence by about 0.2 eV per metal atom, which bears on the energy above the hull.", "A label such as F1 counts that element's sites, in the structure's order.", "The formation energy is relative to bcc Ba, hcp Mg, Mn's fitted energy and F₂'s fitted energy.", "Our list of phases has no other structure of this formula, so none was compared.", "The relaxed crystal is itself among the listed phases, one from the Materials Project.", "In our tests on five chlorides and bromides, the gap in r²SCAN with a U was up to 1.5 eV too narrow. We have tested no fluoride, whose gap may be several eV too narrow.", "r²SCAN+U can choose the wrong magnetic order, or give one to a crystal that really has none."], "caution": "Some of these results are doubtful; see the notes after them.", "structure": {"cell": {"a": 5.669, "b": 9.817, "c": 9.404, "beta": 93.68}, "sites": [["Ba", "4e", 0.2283, 0.1846, 0.4988], ["Mg", "4e", 0.1938, 0.6014, 0.3106], ["Mn", "4e", 0.3082, 0.611, 0.6888], ["F", "4e", 0.0239, 0.7225, 0.7576], ["F", "4e", 0.1192, 0.5404, 0.1224], ["F", "4e", 0.1265, 0.0459, 0.1326], ["F", "4e", 0.2426, 0.6861, 0.509], ["F", "4e", 0.3698, 0.0583, 0.8753], ["F", "4e", 0.3842, 0.5431, 0.8642], ["F", "4e", 0.469, 0.7182, 0.2537]], "relaxed_in": "r²SCAN+U (U = 1.7 eV on Mn)", "before_relaxation": {"source": "a calculated one from the Materials Project", "space_group": "P2_1/c", "cell": {"a": 5.775, "b": 9.969, "c": 9.589, "beta": 93.76}, "sites": [["Ba", "4e", 0.2275, 0.1838, 0.4999], ["Mg", "4e", 0.193, 0.6021, 0.3095], ["Mn", "4e", 0.3075, 0.6103, 0.6879], ["F", "4e", 0.0211, 0.7223, 0.7565], ["F", "4e", 0.1181, 0.5409, 0.1219], ["F", "4e", 0.1283, 0.0465, 0.1329], ["F", "4e", 0.2398, 0.6864, 0.5073], ["F", "4e", 0.37, 0.0563, 0.8755], ["F", "4e", 0.3848, 0.5415, 0.8645], ["F", "4e", 0.4663, 0.7211, 0.2512]]}}, "values": {"formation_energy_eV_per_atom": -3.557, "energy_above_hull_meV_per_atom": 15, "band_gap_eV": 1.82, "gap_is_direct": false, "least_direct_gap_eV": 1.85, "density_g_per_cm3": 4.45, "volume_Å3_per_atom": 13.06, "magnetic_order": "ferromagnetic", "kind_of_order_is_decided_in_this_method": false, "net_moment_μB_per_formula_unit": 4.0, "dimensions_of_bonding": 3, "is_polar": false, "nearest_neighbours_Å": {"Mn–F": 1.81, "Mg–F": 1.89, "Ba–F": 2.59}, "neighbours": {"Ba": "12 F at 2.59 to 3.26 Å [BaF₁₂ anticuboctahedron; 2 more F at 3.71 to 3.79 Å]", "Mg": "6 F at 1.89 to 2.05 Å [MgF₆ octahedron, angles 79 to 99°]", "Mn": "6 F at 1.81 to 2.09 Å [MnF₆ octahedron, uneven bonds, angles 79 to 101°]", "F1 and F7": "1 Mg at 2.03 to 2.04 Å, 1 Mn at 1.99 to 2.09 Å and 2 Ba at 2.80 to 3.04 Å", "F2": "1 Mg at 1.89 Å and 2 Ba at 2.59 and 2.63 Å", "F3 and F5": "1 Mn at 1.91 to 2.03 Å, 1 Mg at 1.94 to 2.00 Å and 1 Ba at 2.91 to 3.00 Å", "F4": "1 Mn at 1.86 Å, 1 Mg at 2.05 Å and 2 Ba at 2.95 and 3.26 Å", "F6": "1 Mn at 1.81 Å and 2 Ba at 2.74 and 2.84 Å"}, "shortest_distances_of_other_pairs_Å": {"Mg–Mn": 3.13, "Ba–Mg": 3.73, "Ba–Mn": 3.83}, "lowest_mixture_of_other_formulas": [{"formula": "BaMnF5", "space_group": "P2_12_12_1", "share_of_atoms": 0.7, "formation_energy_eV_per_atom": -3.454, "structure_is_from": "the Materials Project"}, {"formula": "MgF2", "space_group": "P4_2/mnm", "share_of_atoms": 0.3, "formation_energy_eV_per_atom": -3.849, "structure_is_from": "the Materials Project"}], "energy_above_that_mixture_meV_per_atom": 15}, "notes_on_the_results": {"notes": ["The lowest orders that were compared lie within 1 meV per magnetic atom of each other, so in this method the crystal would order only below about 10 K, if at all, unless other pairs of spins couple more strongly.", "Through its 12 F, Ba shares faces with 1 Mg and 1 Mn, edges with 4 Ba, 2 Mg and 2 Mn, and corners with 2 Ba, 3 Mg and 3 Mn. Through its 6 F, Mg shares a face with 1 Ba, edges with 2 Ba and 1 Mn, and corners with 3 Ba and 3 Mn. Through its 6 F, Mn shares a face with 1 Ba, edges with 2 Ba and 1 Mg, and corners with 3 Ba and 3 Mg.", "The magnetic order is undecided, since the lowest states are too close to rank with confidence.", "The gap depends on the order: in r²SCAN+U and on the same k-points, another state, with opposed spins and no net moment, has a gap that is 0.08 eV wider.", "Occupations of the d shells' natural orbitals, out of 1 for each spin, with U = 1.7 eV on Mn: Mn, majority 1.00, 0.99 × 3, 0.34 and minority 0.21, 0.13, 0.08, 0.07, 0.05.", "The electrons with a U may settle in several states, and this is the lowest that a search found in this cell.", "The band gap is indirect, from Γ to the zone-boundary point k = (0.5, 0, 0). Both edges of the gap belong to the majority spin. The least direct gap within one spin lies at the zone-boundary point k = (0.5, 0, 0). Here k is in the reciprocal axes of the conventional cell."]}, "run_times": {"relaxation_and_ground_state": ["The learned potential PET-OMat, first guess at the structure, which DFT may not use (40 atoms): 11 s on 4 vCPUs (AMD EPYC).", "r²SCAN+U single point, 23 runs (spin-polarised): from 12 s (40 atoms, 12 k-points, light settings) to 2.2 min (40 atoms, 84 k-points) on 16 vCPUs (AMD EPYC), summing to 10 min.", "r²SCAN+U search for the lowest filling of the orbitals, 2 runs (40 atoms, 6 k-points, spin-polarised, light settings): 42 to 43 s each on 4 vCPUs (AMD EPYC).", "r²SCAN+U relaxation (40 atoms, 20 k-points, spin-polarised, 8 steps): 44 s on 16 vCPUs (AMD EPYC).", "r²SCAN+U single point with band energies, 3 runs (40 atoms, 84 k-points, spin-polarised): from 46 s (bands at 10 k-points) to 1.9 min (bands at 76 k-points) on 16 vCPUs (AMD EPYC), summing to 3.5 min.", "Together these used 3.9 vCPU-hours."]}}